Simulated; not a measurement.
{"formula": "Y2Ir3Al9", "space_group": "C2/c", "property": "relaxed structure and formation energy", "method": {"name": "r²SCAN", "program": "dft", "known_error": "On alloys and other crystals with few anions or none in our tests, it missed measured formation enthalpies by 0.05 eV per atom and volumes by 1.5% on average. Its competing phases and elements may have used any of our builds. Put on one zero, their energies agreed within 0.13 meV per atom in nine of ten, but about one magnetic run in fifty ended in another state."}, "notes": ["A learned potential took the relaxation's first steps, and DFT finished it. No distortion of lower symmetry was looked for, except any that an order of spins or orbitals brings, so the crystal may be unstable against one.", "The values with spin–orbit coupling rest on a further run, with no atom moved. All the others leave it out.", "The hull is built from a list of measured and predicted phases of these elements, in the same method. Most of those were relaxed by a learned potential and then loosely by DFT, which in a few left the potential's cell as it was.", "In our tests the cohesive energies of 22 transition metals missed by 0.4 eV per atom on average, and a compound carries its elements' errors in proportion.", "The states at the Fermi level are averaged over about 0.1 eV.", "A label such as Ir1 counts that element's sites, in the structure's order.", "The formation energy is relative to hcp Y (ferromagnetic in r²SCAN, unlike the real metal; the moments lower that metal by about 40 meV per Y atom), fcc Ir and fcc Al."], "structure": {"cell": {"a": 13.074, "b": 7.508, "c": 10.407, "beta": 114.72}, "sites": [["Y", "8f", 0.1688, 0.0834, 0.2494], ["Ir", "4c", 0.25, 0.25, 0], ["Ir", "8f", 0.0859, 0.2422, 0.5004], ["Al", "4e", 0, 0.3712, 0.25], ["Al", "8f", 0.0591, 0.0844, 0.9265], ["Al", "8f", 0.1003, 0.416, 0.0528], ["Al", "8f", 0.1038, 0.3155, 0.7479], ["Al", "8f", 0.2253, 0.4171, 0.4294]], "relaxed_in": "r²SCAN", "before_relaxation": {"source": "a calculated one from the Alexandria database", "space_group": "C2/c", "cell": {"a": 13.141, "b": 7.548, "c": 10.466, "beta": 114.73}, "sites": [["Y", "8f", 0.1691, 0.0831, 0.2498], ["Ir", "4c", 0.25, 0.25, 0], ["Ir", "8f", 0.0859, 0.2424, 0.5006], ["Al", "4e", 0, 0.3706, 0.25], ["Al", "8f", 0.0589, 0.0836, 0.9262], ["Al", "8f", 0.101, 0.4157, 0.0542], ["Al", "8f", 0.1039, 0.3156, 0.748], ["Al", "8f", 0.2251, 0.4168, 0.4285]]}}, "values": {"formation_energy_eV_per_atom": -0.94, "energy_above_hull_meV_per_atom": 0, "cohesive_energy_eV_per_atom": 5.36, "band_gap_eV": 0.0, "states_at_fermi_level_per_eV_per_atom": 0.3, "unenhanced_sommerfeld_coefficient_mJ_per_K2_per_mol_of_atoms": 0.72, "density_g_per_cm3": 7.14, "volume_Å3_per_atom": 16.57, "magnetic_order": "none", "formation_energy_with_spin_orbit_eV_per_atom": -0.934, "band_gap_with_spin_orbit_eV": 0.0, "states_at_fermi_level_with_spin_orbit_per_eV_per_atom": 0.3, "dimensions_of_bonding": 3, "is_polar": false, "nearest_neighbours_Å": {"Ir–Al": 2.55, "Y–Al": 3.02}, "neighbours": {"Y": "11 Al at 3.02 to 3.12 Å and 6 Ir at 3.39 to 3.47 Å", "Ir1": "8 Al (4 at 2.57, 2 at 2.59 and 2 at 2.60 Å)", "Ir2": "8 Al at 2.55 to 2.61 Å and 4 Y (1 at 3.39, 2 at 3.43 and 1 at 3.47 Å)", "Al1 and Al4": "2 Ir at 2.55 to 2.57 Å, 6 Al at 2.72 to 2.88 Å and 2 Y at 3.06 to 3.11 Å", "Al2 and Al5": "3 Ir at 2.55 to 2.60 Å, 5 Al at 2.76 to 2.88 Å and 3 Y at 3.02 to 3.05 Å", "Al3": "3 Ir (1 at 2.57 and 2 at 2.61 Å), 5 Al at 2.70 to 2.88 Å and 2 Y at 3.11 and 3.12 Å"}, "lowest_mixture_of_other_formulas": [{"formula": "YIrAl5", "space_group": "P4/mmm", "share_of_atoms": 0.417, "formation_energy_eV_per_atom": -0.692, "structure_is_from": "Alexandria"}, {"formula": "YIrAl2", "space_group": "Cmcm", "share_of_atoms": 0.333, "formation_energy_eV_per_atom": -0.928, "structure_is_by_analogy": true}, {"formula": "Ir2Al5", "space_group": "P6_3/mmc", "share_of_atoms": 0.25, "formation_energy_eV_per_atom": -0.814, "structure_is_by_analogy": true}], "energy_above_that_mixture_meV_per_atom": -139}, "notes_on_the_results": {"notes": ["Another structure of this formula, one from the Materials Project in space group Cmcm, lies 2 meV per atom below the crystal, which counts as a tie, and has nearly the same volume.", "No lower state came from starting with parallel spins."]}, "run_times": {"relaxation_and_ground_state": ["The learned potential PET-MAD, first guess at the structure, which DFT may not use (28 atoms): 14 s on 4 vCPUs (AMD EPYC).", "r²SCAN single point (28 atoms, 18 k-points, spin-polarised): 45 s on 4 vCPUs (Intel Xeon).", "r²SCAN single point, 4 runs (28 atoms): from 5 s (72 k-points, light settings) to 29 s (192 k-points) on 16 vCPUs, summing to 82 s.", "r²SCAN relaxation (28 atoms, 100 k-points, 5 steps): 12 s on 16 vCPUs (AMD EPYC).", "r²SCAN single point with band energies (28 atoms, 108 k-points, bands at 154 k-points): 40 s on 16 vCPUs (Intel Xeon).", "r²SCAN single point with density of states (28 atoms, 48 k-points, 384-point k-mesh for the density of states): 29 s on 16 vCPUs (Intel Xeon).", "r²SCAN+SOC single point with density of states (28 atoms, 48 k-points, 384-point k-mesh for the density of states): 1.9 min on 16 vCPUs (Intel Xeon).", "Together these used 77 vCPU-minutes."]}}